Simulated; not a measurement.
{"formula": "NbS3", "space_group": "P-1", "property": "point defect", "of": {"defect": "As on S's site", "site": ["S", "2i", 0.0352, 0.133, 0.837]}, "method": {"name": "r²SCAN+rVV10 supercell at one k-point, searched from several starting structures in PBEsol, corrected for its size, and set against HSE06's band edges", "program": "VASP 6.6.1, with our DFT code for the band edges and the permittivity, and pydefect 0.10.1 for the correction", "known_error": "Twenty-four acceptors' levels were 0.26 eV from measured ones on average, and mostly too deep; formation energies were 0.5 eV off for Schottky and Frenkel pairs, nearly all in halides, and a like calculation of neutral oxygen vacancies was 0.8 eV off."}, "caution": "Some of these results are doubtful; see the notes after them.", "values": {"host_band_gap_eV": 1.09, "stable_charges": [1, 0, -1], "transition_levels": [{"charges": "+1/0", "above_valence_band_eV": 0.58, "below_conduction_band_eV": 0.51}, {"charges": "0/-1", "above_valence_band_eV": 0.98, "below_conduction_band_eV": 0.12}], "formation_energy_with_fermi_level_at_valence_band_top_eV": {"+1": 0.24, "0": 0.82, "-1": 1.8}, "formation_energy_with_fermi_level_in_mid_gap_eV": 0.79, "growth_for_these_energies": {"favours_the_defect": "most", "chemical_potentials_from_elements_at_0_K_eV": {"As": -0.23, "S": -0.13}, "in_equilibrium_with": ["solid NbS₂ from the Materials Project", "solid As₂S₃ from the Materials Project"]}, "unpaired_electrons": {"+1": 0, "0": 1, "-1": 0}}, "structure": {"cell": {"a": 4.995, "b": 6.755, "c": 9.184, "alpha": 90.07, "beta": 97.19, "gamma": 90.02}, "sites": [["Nb", "2i", 0.2137, 0.0973, 0.3447], ["Nb", "2i", 0.2166, 0.6492, 0.3537], ["S", "2i", 0.0244, 0.6229, 0.8127], ["S", "2i", 0.0352, 0.133, 0.837], ["S", "2i", 0.26, 0.3661, 0.544], ["S", "2i", 0.2651, 0.8856, 0.5633], ["S", "2i", 0.3661, 0.8678, 0.1564], ["S", "2i", 0.3779, 0.3764, 0.1857]], "relaxed_in": "r²SCAN+rVV10", "starting_structure": "a calculated one from the Materials Project"}, "ground_state": {"method": "r²SCAN+rVV10", "program": "our DFT code", "energy_above_hull_meV_per_atom": 21, "magnetic_order": "none"}, "notes_on_the_results": {"notes": ["Charges from +1 to −1 were calculated, in a supercell of 64 atoms whose images lie 11.4 Å apart. There, at one mean-value k-point, away from Γ, VASP relaxed ten defect structures with PBEsol, and then, with r²SCAN+rVV10, the best at each charge that the defect held. A relaxation stops, often at its first step in the second functional, once it is predicted to gain under 4 meV more in the first or 8 meV in the second, and that gain is counted. One that runs out of steps may have up to 50 meV left. The size correction (after Kumagai and Oba) uses a static permittivity of 6.5 to 13.2 by axis. Of three sites it is on the one that is lowest at a charge of −1, by 0.01 and 0.78 eV in PBEsol. Its other charges were started only there, and on another site its levels may differ. Of the six sites that S has, only three were calculated.", "Aligned by the mean electrostatic potential, HSE06's valence-band top lies 0.36 eV below r²SCAN+rVV10's, and its conduction-band bottom 0.28 eV above r²SCAN+rVV10's, whose gap is 0.45 eV with the supercell's settings. Unless it is said below, a deep level stays put while those edges move, so its depth changes by that edge's shift.", "At a charge of −1, it has 1 S at 2.19 Å and 2 Nb at 2.64 Å, where S had 1 S at 2.01 Å and 2 Nb at 2.50 Å. At a charge of 0, with one unpaired electron and 75% of the atoms' spin on two Nb, it has 1 S at 2.20 Å and 2 Nb at 2.61 Å, where S had 1 S at 2.01 Å and 2 Nb at 2.50 Å. At a charge of +1, it has 1 S at 2.21 Å and 2 Nb at 2.61 to 2.64 Å, where S had 1 S at 2.01 Å and 2 Nb at 2.50 Å.", "The level (0/−1) lies inside r²SCAN's own conduction band, and would leave the gap if it moved with that edge to HSE06's. Only the nearest neighbours are listed, so longer bonds may be left out.", "The remaining notes are on the crystal's structure and ground state.", "The crystal lies 21 meV per atom above another structure of this formula, one from the Materials Project in space group P2_1/m.", "In r²SCAN+rVV10, a gap as narrow as this crystal's is often half the real one, or less."]}, "run_times": {"this_property": ["Our DFT code, r²SCAN single point, 2 runs (16 atoms): 10 s (36 k-points) and 17 s (128 k-points) on 4 vCPUs.", "Our DFT code, r²SCAN single point with band energies, 2 runs (16 atoms, 84 k-points): 8 s (bands at 76 k-points) and 23 s (bands at 230 k-points) on 16 vCPUs.", "Our DFT code, r²SCAN single point with band energies, 3 runs (16 atoms): from 12 s (84 k-points, bands at 30 k-points) to 19 s (84 k-points, bands at 15 k-points) on 4 vCPUs, summing to 49 s.", "Our DFT code, HSE06 single point with band energies (16 atoms, 64 k-points, bands at 5 k-points): 87 s on 32 vCPUs (AMD EPYC).", "Our DFT code, r²SCAN DFPT Γ-point phonons, permittivity and Born charges with their ground state (16 atoms, 128 k-points, further k-points of its own for the field's response): 3.3 min on 16 vCPUs (AMD EPYC).", "pydefect, finite-size charge corrections, 10 runs: 2 to 3 s each on 4 vCPUs, summing to 22 s.", "Its runs, timed or not, include those on the perfect crystal, and any on an element, but not those behind its hull of competing phases."]}}